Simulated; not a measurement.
{"formula": "CrPd15Zn4", "space_group": "P4/mmm", "property": "relaxed structure and formation energy", "method": {"name": "r²SCAN", "program": "dft", "known_error": "On magnetic metals in our tests, it missed measured formation enthalpies by 0.08 eV per atom and volumes by 2% on average. Its competing phases and elements may have used any of our builds. Put on one zero, their energies agreed within 0.13 meV per atom in nine of ten, but about one magnetic run in fifty ended in another state."}, "notes": ["A learned potential took the relaxation's first steps, and DFT finished it. No distortion of lower symmetry was looked for, except any that an order of spins or orbitals brings, so the crystal may be unstable against one.", "The hull is built from a list of measured and predicted phases of these elements, in the same method. Most of those were relaxed by a learned potential and then loosely by DFT, which in a few left the potential's cell as it was.", "In our tests the cohesive energies of 22 transition metals missed by 0.4 eV per atom on average, and a compound carries its elements' errors in proportion.", "The states at the Fermi level are averaged over about 0.1 eV.", "A label such as Pd1 counts that element's sites, in the structure's order.", "Our list of phases has no other structure of this formula, so none was compared.", "r²SCAN puts the magnetic metals Cr, Fe and Co too low in energy beside many of their compounds, so one that has been made can seem unstable, most of all where that element is among its competing phases. In our tests, the formation energies of CoSb, Co₂P, Zr₂Co, HfCo₂, FeGe, FeSi and Cr₃Si lay about 0.1 to 0.2 eV per atom above measured ones, but those of Pt's alloys with Cr or Fe (CrPt₃, FePt, FePt₃ and Fe₃Pt) lay about as far below.", "r²SCAN can give a metal moments that are too large, or that the real one lacks, and can choose the wrong order."], "structure": {"cell": {"a": 3.872, "c": 19.421}, "sites": [["Cr", "1a", 0, 0, 0], ["Pd", "1c", 0.5, 0.5, 0], ["Pd", "2e", 0, 0.5, 0.5], ["Pd", "2h", 0.5, 0.5, 0.2001], ["Pd", "2h", 0.5, 0.5, 0.4003], ["Pd", "4i", 0, 0.5, 0.1005], ["Pd", "4i", 0, 0.5, 0.3006], ["Zn", "2g", 0, 0, 0.2018], ["Zn", "2g", 0, 0, 0.4001]], "relaxed_in": "r²SCAN", "before_relaxation": {"source": "a calculated one from the Alexandria database", "space_group": "P4/mmm", "cell": {"a": 3.915, "c": 19.652}, "sites": [["Cr", "1a", 0, 0, 0], ["Pd", "1c", 0.5, 0.5, 0], ["Pd", "2e", 0, 0.5, 0.5], ["Pd", "2h", 0.5, 0.5, 0.1991], ["Pd", "2h", 0.5, 0.5, 0.4001], ["Pd", "4i", 0, 0.5, 0.0987], ["Pd", "4i", 0, 0.5, 0.3], ["Zn", "2g", 0, 0, 0.2009], ["Zn", "2g", 0, 0, 0.3997]]}}, "values": {"formation_energy_eV_per_atom": -0.288, "energy_above_hull_meV_per_atom": 35, "cohesive_energy_eV_per_atom": 3.83, "band_gap_eV": 0.0, "states_at_fermi_level_per_eV_per_atom": 1.03, "unenhanced_sommerfeld_coefficient_mJ_per_K2_per_mol_of_atoms": 2.43, "density_g_per_cm3": 10.89, "volume_Å3_per_atom": 14.56, "magnetic_order": "antiferromagnetic", "kind_of_order_is_decided_in_this_method": true, "net_moment_μB_per_formula_unit": 0.0, "dimensions_of_bonding": 3, "is_polar": false, "nearest_neighbours_Å": {"Pd–Zn": 2.73, "Cr–Pd": 2.74, "Pd–Pd": 2.74}, "neighbours": {"Cr": "12 Pd (4 at 2.74 and 8 at 2.75 Å) [cuboctahedron]", "Pd1": "4 Cr at 2.74 Å and 8 Pd at 2.75 Å [cuboctahedron]", "Pd2, Pd3, Pd4 and Pd6": "8 Pd at 2.74 to 2.75 Å and 4 Zn at 2.73 to 2.74 Å [cuboctahedron]", "Pd5": "8 Pd (6 at 2.74 and 2 at 2.75 Å), 2 Cr at 2.75 Å and 2 Zn at 2.76 Å [cuboctahedron]", "Zn1 and Zn2": "12 Pd at 2.73 to 2.76 Å [cuboctahedron]"}, "shortest_distances_of_other_pairs_Å": {"Zn–Zn": 3.85, "Cr–Cr": 3.87, "Cr–Zn": 3.92}, "lowest_mixture_of_other_formulas": [{"formula": "Pd2Zn", "space_group": "Pnma", "share_of_atoms": 0.6, "formation_energy_eV_per_atom": -0.48, "structure_is_from": "the Materials Project"}, {"formula": "CrPd8", "space_group": "I4/mmm", "share_of_atoms": 0.36, "formation_energy_eV_per_atom": -0.078, "structure_is_from": "OQMD"}, {"formula": "CrPd3", "space_group": "Pm-3m", "share_of_atoms": 0.04, "formation_energy_eV_per_atom": -0.161, "structure_is_from": "the Materials Project"}], "energy_above_that_mixture_meV_per_atom": 35}, "notes_on_the_results": {"notes": ["The formation energy is relative to antiferromagnetic bcc Cr, fcc Pd (ferromagnetic in r²SCAN, unlike the real metal; the moments lower that metal by about 10 meV per Pd atom) and hcp Zn."]}, "run_times": {"relaxation_and_ground_state": ["The learned potential PET-OMat, first guess at the structure, which DFT may not use (20 atoms): 11 s on 4 vCPUs (AMD EPYC).", "r²SCAN single point (20 atoms, 36 k-points, spin-polarised): 63 s on 4 vCPUs (Intel Xeon).", "r²SCAN single point, 11 runs (spin-polarised): from 8 s (20 atoms, 196 k-points, light settings) to 2.2 min (40 atoms, 256 k-points) on 16 vCPUs, summing to 10 min.", "r²SCAN relaxation (20 atoms, 128 k-points, spin-polarised, 5 steps): 45 s on 16 vCPUs (Intel Xeon).", "r²SCAN single point with band energies (40 atoms, 256 k-points, bands at 62 k-points, spin-polarised): 2.7 min on 16 vCPUs (Intel Xeon).", "Together these used 3.8 vCPU-hours."]}}